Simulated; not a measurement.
{"formula": "KHfF5", "space_group": "Immm", "property": "effective masses", "method": {"name": "r²SCAN without spin–orbit coupling or phonons, as the bare bands' conductivity masses, averaged over each edge's carriers at 300 K", "program": "The DFT code and BoltzTraP2 26.3.1", "known_error": "We have no test on bands as narrow as its holes', whose masses depend strongly on the functional, and whose real carriers often hop as small polarons, while in our tests the electrons' masses of 12 semiconductors were 8% off HSE06's."}, "notes": ["A carrier's mass is the harmonic mean over directions.", "The distance to the next band is the least at one k-point, among the states within 0.1 eV of the edge.", "A density-of-states mass gives the effective density of states at 300 K, and can lie under the conductivity mass where a band isn't parabolic.", "Values are capped at 50 mₑ. A heavier mass is only rough, and the interpolation's noise can make it far too light.", "Coordinates of k are in the reciprocal axes of the conventional cell.", "The remaining notes are on the crystal's structure and ground state.", "The gap of a halide in r²SCAN is typically 25 to 35% too narrow, by our tests."], "caution": "Some of these results are doubtful; see the notes after them.", "values": {"electron_mass_mₑ": 2.9, "electron_masses_by_direction_mₑ": {"along a": 0.98, "along b": 42, "along c": "over 50"}, "electron_density_of_states_mass_mₑ": 10, "effective_density_of_conduction_states_at_300_K_per_cm3": 8.4e+20, "conduction_bottom_at": "Γ", "distance_to_the_next_conduction_band_eV": 0.16, "hole_mass_mₑ": 28, "hole_masses_by_direction_mₑ": {"along c": 19, "along b": 23, "along a": "over 50"}, "hole_density_of_states_mass_mₑ": 18, "effective_density_of_valence_states_at_300_K_per_cm3": 1.9e+21, "valence_top_at": "Γ", "distance_to_the_next_valence_band_eV": 0.24}, "structure": {"cell": {"a": 4.145, "b": 7.435, "c": 9.093}, "sites": [["K", "2a", 0, 0, 0], ["Hf", "2c", 0.5, 0.5, 0], ["F", "2d", 0.5, 0, 0.5], ["F", "4h", 0, 0.2669, 0.5], ["F", "4i", 0, 0, 0.284]], "relaxed_in": "r²SCAN", "starting_structure": "a calculated one from the Alexandria database"}, "ground_state": {"method": "r²SCAN", "program": "dft", "energy_above_hull_meV_per_atom": 75, "magnetic_order": "none"}, "notes_on_the_results": {"notes": ["Electrons, whose edge lies at Γ: 0.98 mₑ along a, 42.1 along b and over 34000 along c, with a harmonic mean of 2.87. Their density-of-states mass, with all bands and valleys, is 10.4 mₑ. At the edge's own wavevector, the next band lies 0.21 eV higher. Among the states within 0.1 eV of the edge, that vertical distance falls to about 0.16 eV.", "Holes, whose edge lies at Γ: 18.7 mₑ along c, 22.7 along b and 91 along a, with a harmonic mean of 27.7. Their density-of-states mass, with all bands and valleys, is 18.0 mₑ. At the edge's own wavevector, the next band lies 0.28 eV lower. Among the states within 0.1 eV of the edge, that vertical distance falls to about 0.24 eV.", "With spin–orbit coupling the conduction bottom is at the zone-boundary point k = (0, 0, 1), so the electrons' masses may differ from these.", "The remaining notes are on the crystal's structure and ground state.", "The crystal lies 75 meV per atom above another structure of this formula, one built by analogy with a form of KZrF₅, in space group P-1."]}, "run_times": {"this_property": ["r²SCAN single point with band energies, 2 runs (7 atoms, 72 k-points): 8 s (bands at 71 k-points) and 22 s (bands at 177 k-points) on 4 vCPUs.", "r²SCAN single point with band energies, 3 runs (7 atoms, 72 k-points): from 7 s (bands at 248 k-points) to 8 s (bands at 320 k-points) on 16 vCPUs, summing to 22 s.", "BoltzTraP2, band interpolation and Boltzmann transport (7 atoms, 7 bands, 464 irreducible k-points): 6 s on 4 vCPUs (AMD EPYC).", "Together these used 8.3 vCPU-minutes."]}}